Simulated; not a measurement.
{"formula": "C19H12BrN3O2", "space_group": "P-1", "property": "effective masses", "method": {"name": "r²SCAN+rVV10 without spin–orbit coupling or phonons, as the bare bands' conductivity masses, averaged over each edge's carriers at 300 K", "program": "The DFT code and BoltzTraP2 26.3.1"}, "notes": ["A carrier's mass is the harmonic mean over directions.", "The distance to the next band is the least at one k-point, among the states within 0.1 eV of the edge.", "A density-of-states mass gives the effective density of states at 300 K, and can lie under the conductivity mass where a band isn't parabolic.", "Values are capped at 50 mₑ. A heavier mass is only rough, and the interpolation's noise can make it far too light.", "Coordinates of k are in the reciprocal axes of the conventional cell."], "caution": "The crystal's structure or ground state is in some doubt; see the notes after the results.", "structure": {"cell": {"a": 7.445, "b": 9.906, "c": 11.883, "alpha": 70.08, "beta": 76.43, "gamma": 91.21}, "sites": [["C", "2i", 0.0729, 0.1364, 0.3269], ["C", "2i", 0.0845, 0.081, 0.2334], ["C", "2i", 0.1466, 0.5128, 0.138], ["C", "2i", 0.1561, 0.529, 0.2493], ["C", "2i", 0.1673, 0.6313, 0.0299], ["C", "2i", 0.1869, 0.6642, 0.2566], ["C", "2i", 0.1976, 0.0992, 0.4004], ["C", "2i", 0.1988, 0.7678, 0.0354], ["C", "2i", 0.2082, 0.7819, 0.1479], ["C", "2i", 0.2216, 0.9911, 0.2144], ["C", "2i", 0.2357, 0.2005, 0.811], ["C", "2i", 0.2398, -0.0033, 0.9968], ["C", "2i", 0.2698, 0.3449, 0.736], ["C", "2i", 0.274, 0.1519, 0.9275], ["C", "2i", 0.3333, 0.0091, 0.3828], ["C", "2i", 0.3456, 0.9551, 0.2887], ["C", "2i", 0.3411, 0.4425, 0.7791], ["C", "2i", 0.351, 0.2528, 0.9666], ["C", "2i", 0.3832, 0.3982, 0.893], ["H", "2i", 0.0139, 0.8955, 0.8235], ["H", "2i", 0.0331, 0.7951, 0.6551], ["H", "2i", 0.123, 0.4052, 0.1363], ["H", "2i", 0.1376, 0.4341, 0.3322], ["H", "2i", 0.1591, 0.6193, 0.9438], ["H", "2i", 0.1908, 0.6759, 0.3433], ["H", "2i", 0.1814, 0.1232, 0.7781], ["H", "2i", 0.2394, 0.3797, 0.6464], ["H", "2i", 0.3916, 0.2194, 0.0529], ["H", "2i", 0.4289, 0.9823, 0.4406], ["H", "2i", 0.4522, 0.8865, 0.2719], ["H", "2i", 0.4445, 0.4756, 0.9228], ["O", "2i", 0.0638, 0.2331, 0.5169], ["O", "2i", 0.2964, 0.1201, 0.5642], ["N", "2i", 0.1851, 0.1548, 0.5004], ["N", "2i", 0.2216, 0.9016, 0.944], ["N", "2i", 0.2323, 0.9301, 0.1219], ["Br", "2i", 0.3866, 0.6415, 0.678]], "relaxed_in": "r²SCAN+rVV10", "starting_structure": "a measured one from the Crystallography Open Database"}, "values": {"electron_mass_mₑ": 43, "electron_masses_by_direction_mₑ": {"at 6° from a": 20, "at 14° from [11−1]": "over 50", "at 12° from [011]": "over 50"}, "electron_density_of_states_mass_mₑ": 13, "effective_density_of_conduction_states_at_300_K_per_cm3": 1.2e+21, "conduction_bottom_at": "zone-boundary point k = (0, 0.5, 0)", "distance_to_the_next_conduction_band_eV": 0.06, "hole_mass_mₑ": 4.5, "hole_masses_by_direction_mₑ": {"along a": 1.5, "along b": "over 50", "normal to the ab plane": "over 50"}, "hole_density_of_states_mass_mₑ": 6.2, "effective_density_of_valence_states_at_300_K_per_cm3": 3.9e+20, "valence_top_at": "zone-boundary point k = (0, 0.5, 0)", "distance_to_the_next_valence_band_eV": 0.35}, "ground_state": {"method": "r²SCAN+rVV10", "program": "dft", "energy_above_hull_meV_per_atom": 343, "magnetic_order": "none"}, "notes_on_the_results": {"notes": ["Electrons, whose edge lies at the zone-boundary point k = (0, 0.5, 0): 19.8 mₑ at 6° from a, 69 at 14° from [11−1] and 190 at 12° from [011], with a harmonic mean of 42.8. Their density-of-states mass, with all bands and valleys, is 13.0 mₑ. At the edge's own wavevector, the next band lies 0.19 eV higher. Among the states within 0.1 eV of the edge, that vertical distance falls to about 0.06 eV.", "Holes, whose edge lies at the zone-boundary point k = (0, 0.5, 0): 1.54 mₑ along a, 71 along b and 8800 normal to the ab plane, with a harmonic mean of 4.51. Their density-of-states mass, with all bands and valleys, is 6.24 mₑ. At the edge's own wavevector, the next band lies 0.51 eV lower. Among the states within 0.1 eV of the edge, that vertical distance falls to about 0.35 eV.", "The remaining notes are on the crystal's structure and ground state.", "Its volume ends 6% smaller than in the measured structure from which it began. The calculation leaves out thermal and zero-point expansion.", "In our tests on crystals of molecules, so narrow a gap in r²SCAN+rVV10 was typically 25 to 40% narrower than HSE06's, which may itself be too narrow."], "on_the_method": {"known_error": "We have no test on crystals of molecules or on bands as narrow as its electrons' and holes', whose masses depend strongly on the functional, and whose real carriers often hop as small polarons."}}, "run_times": {"this_property": ["r²SCAN+rVV10 single point with band energies, 5 runs (74 atoms, 18 k-points): from 14 s (bands at 43 k-points) to 2.8 min (bands at 320 k-points) on 16 vCPUs, summing to 7.1 min.", "BoltzTraP2, band interpolation and Boltzmann transport (74 atoms, 5 bands, 295 irreducible k-points): 3 s on 4 vCPUs (AMD EPYC).", "Together these used 1.9 vCPU-hours."]}}